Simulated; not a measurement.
{"formula": "Ba2CaWO6", "space_group": "I4/m", "property": "spin–orbit splittings at the band edges", "method": {"name": "r²SCAN with spin–orbit coupling", "program": "dft", "known_error": "In our tests on 11 semiconductors with no atom heavier than tellurium, r²SCAN's split-off energies were typically 5% under the measured ones (in Carrier and Wei, arXiv:cond-mat/0403409), while its gaps are usually too narrow, and its spin splittings have had only one test against measurement (Sakano et al., arXiv:1205.3005)."}, "notes": ["The bands, and so the gap, were made self-consistent with spin–orbit coupling, with no atom moved.", "The crystal has an inversion, which with time reversal keeps every level twofold, so no band's spins are split.", "Coordinates of k are in the reciprocal axes of the conventional cell.", "The remaining notes are on the crystal's structure and ground state.", "In a wide-gap oxide of Ti, V, Nb, Ta, Mo or W, the gap in r²SCAN is typically 0 to 15% below the measured edge of absorption, by our tests."], "values": {"r²SCAN_gap_without_the_coupling_eV": 3.34, "r²SCAN_gap_with_the_coupling_eV": 3.32, "valence_top_at": "zone-boundary point k = (0, 0, 1)", "conduction_bottom_at": "zone-boundary point k = (0.5, 0.5, 0)", "valence_spin_splitting_meV": 0, "valence_spin_splitting_coefficient_α_eV_Å": 0, "conduction_spin_splitting_meV": 0, "conduction_spin_splitting_coefficient_α_eV_Å": 0}, "measured": ["Measured: optical gap 3.6 eV (at room temperature, from the onset of optical absorption)."], "structure": {"cell": {"a": 5.928, "c": 8.441}, "sites": [["Ba", "4d", 0, 0.5, 0.25], ["Ca", "2a", 0, 0, 0], ["W", "2b", 0, 0, 0.5], ["O", "4e", 0, 0, 0.2717], ["O", "8h", 0.2443, 0.2998, 0]], "relaxed_in": "r²SCAN", "starting_structure": "a measured one from the Crystallography Open Database"}, "ground_state": {"method": "r²SCAN", "program": "dft", "energy_above_hull_meV_per_atom": 0, "magnetic_order": "none"}, "notes_on_the_results": {"notes": ["Without the coupling, neither edge is a threefold level that lies clear of the other bands, so no split-off energy is given."]}, "run_times": {"this_property": ["r²SCAN+SOC single point with band energies (10 atoms, 4×4×4 k-mesh, with a search for the band edges): 28 s on 16 vCPUs (AMD EPYC)."]}}